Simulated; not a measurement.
{"film": "amorphous Ga–Zn oxide (Ga:Zn = 5:1)", "defect": "one added H", "method": "Plane-wave PAW DFT in VASP 6.6.1, with the potentials In_d, Ga_d_GW, Zn, O and H, at 450 eV, in a periodic amorphous cell of about 72 metal atoms, made self-consistent at the one k-point (¼, ¼, ¼). Each run begins with a rough one in PBEsol, which in a charged cell gives a BRMIX warning, as it starts from neutral atoms. Every run is a single point at a structure that r²SCAN relaxed in our DFT code, in a cell that a learned potential had quenched. A defect's structure is a minimum from a search about one site. It needn't be the lowest there, nor its charge the stable one. The cell has one defect for about 100 O, and a uniform background cancels any charge. Its O are matched to the perfect film's by the least movement, which also names any vacant site, and a distance from the defect is from the nearest of that site and its H. r²SCAN and LAK are meta-GGAs, and HSE06 is a screened hybrid. A quadrupole coupling, as NMR sees it, is C_Q = eQV_zz/h, where V_zz is the largest principal value in size of the electric field gradient at the nucleus, with the atoms at rest and no spin. η is that tensor's asymmetry, from 0 to 1, and near 1 the sign of C_Q means little. Q is 2.85783 for ²H, −25.58 for ¹⁷O, 772 for ¹¹⁵In, 107 for ⁷¹Ga and 122 for ⁶⁷Zn, in mb (Pyykkö, Mol. Phys. 116, 1328, 2018), the last good to 8%. The cores are frozen, so their polarisation is left out. The atoms described are any H, any hydroxyl's O, the nearest metal to any H on metal and, where electrons are trapped, the nearby metal or pair of metals whose spheres gain most s electrons in r²SCAN. Beside an H, those must also match the metals that hold the electrons in our DFT code. If that leaves no O or no metal, the most changed one is added, which is that within 4 Å whose 1s level the defect moves most, up or down. In, Ga and Zn count as bonded to O within 2.65, 2.35 and 2.5 Å, and to H within 2.45, 2.2 and 2.25, and H to O within 1.3.", "film's_making": "The film is modelled by 8 cubic, periodic and stoichiometric cells of 174 atoms, with no surface and no hydrogen of their own. A learned potential cooled each from a melt, at 10 K/ps from 1,900 to 700 K, at no pressure. r²SCAN relaxed the cells to zero pressure, though a cube keeps a shear stress of about 1 GPa, and aged them: it put a vacancy (neutral, and +2) or a proton at each O, or a hydride beside each metal atom, relaxed, undid that and relaxed again, and kept any form that was over 0.04 eV lower with no O–O or metal–metal bond. A wider search can still find lower ones. A sputtered or ALD film isn't made so, and its structure may differ.", "known_errors": "Against PySCF's r²SCAN with all electrons in 11 small molecules, the gradients at In, Ga and Zn were on average 10 to 12% too small with the usual potentials, and 2 to 4% with semicore ones, which free the next s and p shells. With either they were about 4% too small at O, and 3% too large at H. In four cells of amorphous InGaZnO₄, semicore potentials raised In's by 10%, Ga's by 9% and Zn's by 4%. No value here is corrected for that. In five defects' cells with the usual potentials, a cutoff of 600 eV or four k-points moved an element's in r²SCAN by under 1% on average. No larger cell was tried, and no second code has repeated a film.", "lab_check": "Against seven measured couplings of Zn, Ga and O in crystalline oxides and hydroxides, r²SCAN's median miss was 20%, which misses our bar of 15%, LAK's 20% and HSE06's 18%. r²SCAN's were 20 to 26% too small at three Ga, 43% at the one Zn, and up to 17% too large at three O. With semicore potentials, which we tried afterwards, its median miss was 18%. We found none at In or H, or in a film.", "series": "Quadrupole couplings: added H atoms in amorphous Ga–Zn oxide (Ga:Zn = 5:1)", "cell": {"name": "cell 2, site 131", "atoms_with_no_defect": "Ga60 Zn12 O102", "side_Å": 12.89, "film's_density_g/cm³": 5.2}, "charge": "+1", "hydrogen_is": "a hydroxyl", "atoms_within_4_Å_of_the_defect_or_described_below,_by_their_numbers_in_this_cell,_xyz_in_Å": "H 174: 0.00 0.00 0.00; O 109: 0.12 -0.84 -0.48; O 102: -0.75 1.47 1.27; Ga 30: -1.27 -2.11 0.03; Ga 53: 1.88 -1.70 -0.14; Zn 64: -0.60 -0.10 2.57; O 94: -1.81 -1.39 1.61; Zn 60: 0.71 0.99 -2.67; O 173: 1.90 1.77 -1.46; Ga 11: -2.33 1.98 0.33; O 103: 0.94 -2.71 1.32; O 159: 2.60 -0.77 -1.63; O 87: -2.76 1.10 -1.25; O 91: -2.35 -1.95 -1.57; O 167: 3.13 -1.31 1.22; O 169: 0.98 -0.71 3.48; O 131: -1.06 1.42 -3.35; Ga 41: -0.67 3.11 2.14; Ga 5: 1.99 -2.00 2.61; Ga 0: 3.53 0.81 -1.31; Ga 3: -3.42 -0.46 -1.90; O 166: -0.80 -3.85 -0.30", "nuclei": [{"nucleus": "²H of atom 174", "is": "a hydroxyl's H", "neighbours_(and_how_many_O_each_metal_has)": "nearest O at 0.977 and 2.08 Å; its O has Ga at 1.95 Å (4 O), Ga at 1.99 Å (5 O)", "C_Q_MHz": {"r²SCAN": 0.261, "LAK": 0.26, "HSE06": 0.262}, "η": {"r²SCAN": 0.04, "LAK": 0.04, "HSE06": 0.04}}, {"nucleus": "¹⁷O of atom 109", "is": "a hydroxyl's O", "neighbours_(and_how_many_O_each_metal_has)": "Ga at 1.95 Å (4 O), Ga at 1.99 Å (5 O); H at 0.977 Å", "from_the_defect_Å": 0.98, "in_the_perfect_film": "Ga at 1.86 Å (4 O), Ga at 1.89 Å (5 O), Zn at 2.04 Å (4 O)", "moved_from_there_Å": 0.28, "in_the_perfect_film_in_r²SCAN": {"C_Q_MHz": 5.38, "η": 0.27}, "C_Q_MHz": {"r²SCAN": -6.27, "LAK": -6.42, "HSE06": -6.31}, "η": {"r²SCAN": 0.82, "LAK": 0.74, "HSE06": 0.84}}, {"nucleus": "⁶⁷Zn of atom 60", "is": "the most changed metal within 4 Å", "neighbours": "O at 1.86, 1.94 and 1.95 Å; nearest metal Ga at 3.13 Å", "from_the_defect_Å": 2.93, "in_the_perfect_film": "O at 1.97, 2.04, 2.07 and 2.10 Å; nearest metal Ga at 3.11 Å", "moved_from_there_Å": 0.68, "in_the_perfect_film_in_r²SCAN": {"C_Q_MHz": 16.6, "η": 0.18}, "C_Q_MHz": {"r²SCAN": 43.4, "LAK": 44.2, "HSE06": 44.2}, "η": {"r²SCAN": 0.62, "LAK": 0.6, "HSE06": 0.66}}], "other_atoms_within_4_Å": {"columns": "the atom (and its neighbours), its distance from the defect in Å, C_Q in MHz in the perfect film in r²SCAN, the same here in r²SCAN, LAK and HSE06, and η here in r²SCAN", "rows": ["O 102 (Ga2Zn) 2.08 5.44 5.19 4.94 5.33 0.36", "Ga 30 (4 O) 2.46 22.3 -25.2 -25.4 -26.4 0.72", "Ga 53 (5 O) 2.54 -8.5 9.7 10.0 10.2 0.46", "Zn 64 (4 O) 2.64 -16.3 -17.2 -17.4 -17.9 0.61", "O 94 (Ga2Zn) 2.80 5.43 5.35 5.00 5.53 0.82", "O 173 (Ga2Zn) 2.97 5.18 4.65 4.26 4.83 0.59", "Ga 11 (5 O) 3.07 -17.2 -17.2 -17.3 -17.8 0.49", "O 103 (Ga3) 3.16 3.65 3.51 3.29 3.61 0.81", "O 159 (Ga3) 3.16 4.43 4.43 4.17 4.59 0.28", "O 87 (Ga3) 3.23 4.68 4.75 4.43 4.95 0.68", "O 91 (Ga3) 3.44 5.74 5.94 5.53 6.14 0.26", "O 167 (Ga3) 3.60 5.34 5.21 4.77 5.43 0.56", "O 169 (Ga2Zn) 3.69 5.63 5.66 5.28 5.84 0.57", "O 131 (Ga2Zn) 3.78 5.29 5.41 5.11 5.55 0.16", "Ga 41 (4 O) 3.84 30.4 28.8 28.8 29.8 0.21", "Ga 5 (4 O) 3.85 -23.0 -25.2 -25.4 -26.3 0.86", "Ga 0 (4 O) 3.85 -13.8 18.0 18.3 18.5 0.76", "Ga 3 (4 O) 3.94 11.9 10.4 10.3 10.7 0.65", "O 166 (Ga3) 3.94 5.94 6.04 5.63 6.27 0.56"]}, "run_times": ["r²SCAN ground state, with core levels and field gradients, in VASP, 2 runs (174 to 175 atoms): 487 to 493 s each on 16 vCPUs (Intel Xeon).", "LAK ground state, with core levels and field gradients, in VASP (175 atoms): 766 s on 16 vCPUs (AMD EPYC).", "HSE06 ground state, with core levels and field gradients, in VASP (175 atoms): 3,177 s on 16 vCPUs (Intel Xeon)."]}